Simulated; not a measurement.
{"step": "CH2CHCHC* → CHCHCHC* + H*", "face": "CoSi₂(111)", "about": "Part of a network of reactions for the thermal atomic layer deposition of CoSi2 on itself. The slab was cut from the crystal at rev-vdW-DF2's lattice (a = 5.349 Å), and is 10.7 Å thick, with its lowest 50% of atoms held and Si outermost. In rev-vdW-DF2 it had the lowest surface energy of 18 endings of 9 low-index faces that aren't polar, each in its smallest cell, at chemical potentials midway between those of the film's equilibria with its two neighbouring solids. In rev-vdW-DF2's tests of this slab with Cl, CO and an adatom, a finer k-mesh than the energies' moved an energy of adsorption by up to 0.02 eV (1.6%), a wider cell (where the site was the same) by 0.01 eV (1.2%), and more held layers by 0.09 eV (7.5%), where the percentages are of those energies' mean size.", "method": "Plane-wave PAW DFT in our DFT code. rev-vdW-DF2 made the structures and vibrations, from starts that learned potentials proposed, and r²SCAN+rVV10, optB88-vdW and RPBE are single points on those structures. optB88-vdW is close kin to rev-vdW-DF2, so their agreement shows little, and RPBE has no dispersion, so it binds large fragments too weakly. A star marks what is adsorbed. Each fragment is alone in its cell on a clean face, where a film that grows is crowded and rough. Energies are electronic, with no zero-point energy unless they say so. The slab is Co36Si72, with its lowest 54 atoms held, in a cell of 1.12 nm² by 27.5 Å, with a dipole correction. Its k-mesh is 2×2 shifted for structures and 3×3 shifted for energies, which are extrapolated from a Gaussian smearing of 0.2 eV. Each energy had a search for lower electronic states. rev-vdW-DF2's also tested for a magnet, and the other methods have spin only where it found one. Wavenumbers are with the slab held still, so by the reduced mass the stretch of a bond to one of its atoms is too low, by up to about half where that atom is much the lighter. Reactants and products are each at their lowest found, and apart, from runs that aren't among those timed here. Atoms count as bonded within 1.22 times the sum of their covalent radii plus 0.1 Å, and hollows of different stacking aren't told apart.", "search": "The learned potential PET-MAD began 18 scans and 40 guesses with the bonds half made, and refined the lowest, which it also tried at 24 other places. Another learned potential climbed from 32 copies of the lowest tops. DFT tried 3 of the lowest paths, and a lower one may exist. Moves between sites and conformers are taken to be faster than the step. One calculator jumped between all these structures, which is the likely cause of any warning on its trajectory's energy.", "known_errors": ["Against 15 barriers of small molecules on Ru, Rh, Ir and NiAl, derived from measurements (three are those of functionals that match molecular beams, one of them RPBE), the mean absolute error was 0.41 eV (46% of the mean size) in rev-vdW-DF2, 0.50 (55%) in r²SCAN+rVV10, 0.35 (39%) in optB88-vdW and 0.16 (18%) in RPBE. On average rev-vdW-DF2 put the 7 from the gas 0.56 eV (77%) too low, the 5 splittings on the surface 0.29 eV (31%) too low and the 3 recombinations 0.28 eV (22%) too high. In rev-vdW-DF2, 29 differences between them of over 0.2 eV (0.87 on average) were 58% off, and 86% had the right sign. So rev-vdW-DF2 missed our pass mark (0.2 eV and 25%, with differences under 50% off and 85% right in sign). RPBE met it. Trends between faces are barely tested. No measured case had a halogen, a precursor or a large ligand, or was on Mo or a silicide.", "A random 162 steps were searched again on PET-MAD alone, about three times as hard and from another seed. In rev-vdW-DF2 its top was over 0.1 eV lower (about 14% of a typical barrier) in 24, and that much higher in 11. Only 10 of the lower ones were converged saddles that lead to the products, and those were at most 0.5 eV lower.", "As a test of the program alone, VASP made r²SCAN+rVV10 single points on the same structures for 1099 steps of smaller fragments without spin. Its barriers differed from our DFT code's by a mean 0.004 eV (0.6% of their mean size), and by at most 0.03."], "outcome": "The top is a saddle that was converged on DFT's forces, with a negative curvature along its mode. DFT relaxations from its two sides gave the structures before and after it. Those could stop at 0.05 eV/Å, so either may be a shelf and no true minimum.", "top_above_the_reactants_eV": {"rev-vdW-DF2": 0.51, "r²SCAN+rVV10": 0.44, "optB88-vdW": 0.61, "RPBE": 0.64, "range": "0.20 eV, 36% of their mean size (0.17 eV without RPBE)"}, "reaction_energy_eV": {"rev-vdW-DF2": -0.1, "r²SCAN+rVV10": -0.23, "optB88-vdW": -0.04, "RPBE": 0.01, "range": "0.24 eV, of values near zero (0.19 eV without RPBE)", "signs": "too near zero to tell"}, "rates": {"about": "By transition-state theory, at kT/h over the highest in free energy of the top and the two sides, with no tunnelling, diffusion or count of equivalent paths. Where two fragments meet, a constant is per site, and is to be multiplied by both coverages. The adsorbate's atoms vibrate harmonically on a rigid slab, with imaginary modes and those under 50 cm⁻¹ raised to that, which understates the entropy of what is loosely bound.", "°C": [200, 300, 400], "forward": {"rev-vdW-DF2_zero_point_change_to_the_top_eV": -0.15, "rev-vdW-DF2_prefactor_over_the_top_at_300_°C_per_s": "3.7e+12", "log10_rate_constant_per_s": {"rev-vdW-DF2": [8.6, 9.4, 9.9], "r²SCAN+rVV10": [9.4, 10.0, 10.4], "optB88-vdW": [7.6, 8.5, 9.2], "RPBE": [7.3, 8.3, 9.0], "range": [2.1, 1.7, 1.4], "range_without_RPBE": [1.8, 1.5, 1.2]}}, "backward": {"rev-vdW-DF2_zero_point_change_to_the_top_eV": -0.03, "rev-vdW-DF2_prefactor_over_the_top_at_300_°C_per_s": "7.9e+12", "log10_rate_constant_per_s": {"rev-vdW-DF2": [6.6, 7.8, 8.6], "r²SCAN+rVV10": [6.0, 7.2, 8.1], "optB88-vdW": [6.3, 7.5, 8.4], "RPBE": [6.5, 7.7, 8.5], "range": [0.6, 0.6, 0.5], "range_without_RPBE": [0.6, 0.6, 0.5]}}}, "in_rev-vdW-DF2": {"apart": {"CH2CHCHC*": "C to 1 Co and 1 Si; C to 1 Si", "CHCHCHC*": "C to 1 Co and 1 Si (×2)", "H*": "H to 1 Co and 1 Si"}, "along_the_path": {"before": {"eV_against_the_top_on_the_structures_mesh": -0.54, "parting_C6–H7_Å": 1.1, "bonded": "C to 1 Co and 1 Si; C to 1 Si"}, "top": {"eV_against_the_top_on_the_structures_mesh": 0.0, "parting_C6–H7_Å": 1.55, "bonded": "C to 1 Co and 1 Si (×2); H to 1 Co"}, "after": {"eV_against_the_top_on_the_structures_mesh": -0.44, "parting_C6–H7_Å": 2.93, "bonded": "C to 1 Co and 1 Si; C to 1 Si; H to 1 Co and 1 Si"}}, "at_the_top": {"bonds_to_the_slab_Å": {"C1–Si(s)": [1.84], "C1–Co(s)": [1.87], "C6–Si(s)": [1.86], "C6–Co(s)": [2.33], "H7–Co(s)": [1.58]}, "own_bonds_Å": {"C1–C2": 1.4, "C2–H3": 1.1, "C2–C4": 1.39, "C4–H5": 1.09, "C4–C6": 1.43, "C6–H8": 1.1}, "bader_charge_e": -1.66, "bader_charges_e": {"C1": -0.95, "C2": 0.0, "H3": 0.04, "C4": -0.0, "H5": 0.03, "C6": -0.75, "H7": -0.09, "H8": 0.05}, "work_function_eV": {"clean": 5.15, "with_it": 4.56}, "d_band_centre_of_the_bonded_atoms_when_clean_eV": -1.26, "largest_move_of_a_slab_atom_Å": 0.22, "wavenumbers_cm-1": "892i 119 181 222 325 391 423 471 551 590 756 773 905 980 1057 1149 1221 1239 1414 1446 1638 2987 3015 3042", "structure_Å": "C1 0.00 0.00 1.09; C2 0.41 0.66 2.26; H3 0.95 0.07 3.00; C4 0.23 2.01 2.51; H5 0.54 2.40 3.49; C6 -0.26 2.93 1.53; H7 0.90 3.82 1.04; H8 -0.70 3.86 1.93; Co(s) -0.99 0.09 -0.49; Si(s) 0.97 -1.21 0.09; Co(s) 0.89 3.31 -0.46; Si(s) -1.16 2.25 0.05"}}, "run_times": ["a search for a fragment's poses with the learned potential PET-MAD (116 atoms): 794 s on 16 vCPUs (AMD EPYC).", "a search for a step's saddles with the learned potential PET-MAD (116 atoms): 820 s on 16 vCPUs (Intel Xeon).", "rev-vdW-DF2 search for a saddle and its ends in our DFT code, with the learned potential PET-MAD choosing the steps, 2 runs (116 atoms): 669 to 1,017 s each on 16 vCPUs (AMD EPYC, Intel Xeon).", "rev-vdW-DF2 relaxation of a slab in our DFT code (108 atoms): 32 s on 16 vCPUs (AMD EPYC).", "rev-vdW-DF2 single point on a slab in our DFT code, with a search for lower electronic states, 3 runs (108 to 116 atoms): 19 to 329 s each on 16 vCPUs (AMD EPYC).", "r²SCAN+rVV10 single point on a slab in our DFT code, with a search for lower electronic states, 2 runs (108 to 116 atoms): 115 to 155 s each on 16 vCPUs (AMD EPYC).", "optB88-vdW single point on a slab in our DFT code, with a search for lower electronic states, 2 runs (108 to 116 atoms): 45 to 58 s each on 16 vCPUs (AMD EPYC).", "RPBE single point on a slab in our DFT code, with a search for lower electronic states, 2 runs (108 to 116 atoms): 34 to 49 s each on 16 vCPUs (AMD EPYC).", "searches for saddles and their ends with a learned potential, and not DFT (116 atoms): 15 s on one shared H100.", "rev-vdW-DF2 force constants of an adsorbate by finite differences in our DFT code, 2 runs (116 atoms): 404 to 430 s each on 16 vCPUs (AMD EPYC)."]}